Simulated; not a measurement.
{"formula": "Tc2H", "space_group": "P-3m1", "property": "Bader charges", "method": {"name": "r²SCAN, with Bader's analysis of the density", "program": "our DFT code", "known_error": "In our tests on over 100 crystals, our DFT code's and VASP's mean charges of an element differed by 0.01 e in the median, and by about 0.3 e at most, in perchlorates, where our DFT code's match a calculation with all the electrons."}, "notes": ["A Bader charge is not an oxidation state: in a salt it's usually smaller, and in an alloy it also counts how the atoms share the space.", "Our own script averages the atoms' charges, and gives any maximum of the density on a bond between two like atoms of a non-metal or metalloid to those atoms.", "Electrons between the atoms, as in an electride, count as an atom's unless the density has a maximum there."], "structure": {"cell": {"a": 2.803, "c": 4.441}, "sites": [["Tc", "2d", "1/3", "2/3", 0.2644], ["H", "1a", 0, 0, 0]], "relaxed_in": "r²SCAN", "starting_structure": "a calculated one, made by putting other elements into a structure from the Materials Project or the Crystallography Open Database and relaxing it with the learned potential PET-OMat"}, "values": {"mean_charges_e": {"Tc": 0.17, "H": -0.35}, "mean_basin_volumes_Å3": {"Tc": 13.6, "H": 3.0}}, "ground_state": {"method": "r²SCAN", "program": "our DFT code", "energy_above_hull_meV_per_atom": 0, "magnetic_order": "none"}, "run_times": {"this_property": ["Our DFT code, r²SCAN single point with Bader charges (3 atoms, 8,640 k-points): 7 s on 4 vCPUs (AMD EPYC)."]}}